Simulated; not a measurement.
{"formula": "Ba8SrAg2", "space_group": "C2/m", "property": "plasma frequency and Fermi velocity", "method": {"name": "r²SCAN", "program": "The DFT code and BoltzTraP2 26.3.1", "known_error": "In our tests on 28 metals, its plasma frequencies missed the measured ones by 13% in the median and were mostly too high, most of all in the magnets Fe and FeSn, at 1.7 and 2.6 times the measured."}, "notes": ["BoltzTraP2 interpolated the bands from 1834 irreducible k-points. The sums over the Fermi surface are at 300 K, without spin–orbit coupling. The plasma frequency is Drude's, unscreened. All electrons are taken to have one mean free path λ, which isn't calculated. Correlations that make electrons heavier are left out.", "These are the figures of the magnetic order that is given, and can change much with that order.", "The remaining notes are on the crystal's structure and ground state.", "r²SCAN can give a metal moments that are too large, or that the real one lacks, and can choose the wrong order."], "structure": {"cell": {"a": 15.101, "b": 10.165, "c": 8.038, "beta": 89.92}, "sites": [["Ba", "4i", 0.1366, 0, 0.5788], ["Ba", "4i", 0.3927, 0, 0.2902], ["Ba", "8j", 0.1525, 0.2838, 0.1924], ["Sr", "2a", 0, 0, 0], ["Ag", "4i", 0.2133, 0, 0.0121]], "relaxed_in": "r²SCAN", "starting_structure": "a calculated one from the Alexandria database"}, "values": {"plasma_frequency_eV": 1.32, "rms_fermi_velocity_1e5_m_per_s": 1.94, "resistivity_times_mean_free_path_1e-16_ohm_m2": 59.8, "lowest_plasma_frequency_eV": 1.23, "highest_plasma_frequency_eV": 1.46, "resistivity_times_mean_free_path_along_best_axis_1e-16_ohm_m2": 49.5, "resistivity_times_mean_free_path_along_worst_axis_1e-16_ohm_m2": 66.8, "spin_polarisation_of_current_percent": 20}, "ground_state": {"method": "r²SCAN", "program": "dft", "energy_above_hull_meV_per_atom": 67, "magnetic_order": "ferromagnetic"}, "notes_on_the_results": {"notes": ["The plasma frequency is 1.46 eV at 28° from the normal to the ab plane, 1.25 along b and 1.23 along [101], with a root mean square of 1.32.", "The resistivity times λ is 49.5 × 10⁻¹⁶ Ω m² at 26° from [10−1], 66.7 along b and 66.8 at 8° from [101], with a harmonic mean of 59.8.", "The mean plasma frequency is 1.02 eV for the majority spin and 0.83 eV for the minority spin, which add in squares. In these sums the two spins have 0.53 and 0.47 states per eV and atom, with root-mean-square velocities of 2.06 and 1.79 × 10⁵ m/s. With one relaxation time, the current's spin polarisation is 20%, in favour of the majority spin."]}, "run_times": {"this_property": ["r²SCAN single point with band energies, 11 runs (11 atoms, 150 k-points, spin-polarised): from 67 s (bands at 39 k-points) to 4.7 min (bands at 264 k-points) on 16 vCPUs, summing to 28 min.", "BoltzTraP2, band interpolation and Boltzmann transport, 5 runs (11 atoms): from 3 s (17 bands, 39 irreducible k-points) to 18 s (19 bands, 1,834 irreducible k-points) on 4 vCPUs, summing to 34 s.", "Together these used 7.4 vCPU-hours."]}}